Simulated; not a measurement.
{"formula": "LiTaS3", "space_group": "C2/m", "property": "relaxed structure and formation energy", "method": {"name": "r²SCAN", "program": "dft", "known_error": "On compounds other than oxides and halides in our tests, it missed measured formation enthalpies by 0.06 eV per atom and volumes by 1.6% on average. Its competing phases and elements may have used any of our builds. Put on one zero, their energies agreed within 0.13 meV per atom in nine of ten, but about one magnetic run in fifty ended in another state."}, "notes": ["A learned potential took the relaxation's first steps, and DFT finished it. No distortion of lower symmetry was looked for, except any that an order of spins or orbitals brings, so the crystal may be unstable against one.", "The values with spin–orbit coupling rest on a further run, with no atom moved. All the others leave it out.", "The hull is built from a list of measured and predicted phases of these elements, in the same method. Most of those were relaxed by a learned potential and then loosely by DFT, which in a few left the potential's cell as it was.", "In our tests the cohesive energies of 22 transition metals missed by 0.4 eV per atom on average, and a compound carries its elements' errors in proportion.", "A label such as S1 counts that element's sites, in the structure's order.", "The formation energy is relative to bcc Li, bcc Ta and orthorhombic S₈.", "The gap in r²SCAN is typically 20 to 30% too narrow, by our tests."], "values": {"formation_energy_eV_per_atom": -1.213, "energy_above_hull_meV_per_atom": 24, "cohesive_energy_eV_per_atom": 4.89, "band_gap_eV": 1.31, "gap_is_direct": false, "least_direct_gap_eV": 1.33, "density_g_per_cm3": 4.71, "volume_Å3_per_atom": 20.05, "magnetic_order": "none", "formation_energy_with_spin_orbit_eV_per_atom": -1.211, "band_gap_with_spin_orbit_eV": 1.26, "least_direct_gap_with_spin_orbit_eV": 1.32, "dimensions_of_bonding": 3, "is_polar": false, "nearest_neighbours_Å": {"Ta–S": 2.44, "Li–S": 2.56}, "neighbours": {"Li": "6 S (2 at 2.56, 2 at 2.63 and 2 at 2.64 Å) [LiS₆ octahedron, angles 82 to 99°]", "Ta": "6 S at 2.44 Å [TaS₆ octahedron, angles 85 to 95°]", "S1": "2 Ta at 2.44 Å and 2 Li at 2.64 Å", "S2": "2 Ta at 2.44 Å and 2 Li at 2.56 and 2.63 Å"}, "shortest_distances_of_other_pairs_Å": {"Li–Li": 3.42, "Ta–Ta": 3.58, "Li–Ta": 3.66}, "lowest_mixture_of_other_formulas": [{"formula": "Li3TaS4", "space_group": "I-43m", "share_of_atoms": 0.48, "formation_energy_eV_per_atom": -1.388, "structure_is_by_analogy": true}, {"formula": "TaS3", "space_group": "C2/m", "share_of_atoms": 0.32, "formation_energy_eV_per_atom": -0.946}, {"formula": "LiTa3S6", "space_group": "P6_3/mcm", "share_of_atoms": 0.2, "formation_energy_eV_per_atom": -1.337, "structure_is_from": "our own calculations"}], "energy_above_that_mixture_meV_per_atom": 24}, "structure": {"cell": {"a": 6.156, "b": 10.846, "c": 6.317, "beta": 108.08}, "sites": [["Li", "4g", 0, 0.1575, 0], ["Ta", "4h", 0, 0.335, 0.5], ["S", "4i", 0.2826, 0, 0.2663], ["S", "8j", 0.2468, 0.3183, 0.2644]], "relaxed_in": "r²SCAN", "before_relaxation": {"source": "a calculated one from the Alexandria database", "space_group": "C2/m", "cell": {"a": 6.163, "b": 10.905, "c": 6.356, "beta": 108.15}, "sites": [["Li", "4g", 0, 0.1577, 0], ["Ta", "4h", 0, 0.335, 0.5], ["S", "4i", 0.2802, 0, 0.2677], ["S", "8j", 0.2466, 0.3183, 0.2641]]}}, "notes_on_the_results": {"notes": ["Through its 6 S, Li shares edges with 3 Li and 4 Ta, and corners with 4 Ta. Through its 6 S, Ta shares edges with 4 Li and 3 Ta, and corners with 4 Li.", "Another structure of this formula, one from our own calculations in space group C2/m too but with its atoms arranged differently, lies 24 meV per atom below the crystal. That structure has a formation energy of −1.237 eV per atom and 20.6 Å³ per atom, and is listed with 10 atoms in its primitive cell. On its own mesh of k-points, that structure's gap is 1.1 eV in r²SCAN.", "The relaxed crystal is itself among the listed phases, one from Alexandria.", "No moments survive from a start with parallel spins.", "The band gap is indirect, from Γ to the zone-boundary point k = (0, 1, 0). The least direct gap lies at the zone-boundary point k = (0, 1, 0). Here k is in the reciprocal axes of the conventional cell."]}, "run_times": {"relaxation_and_ground_state": ["The learned potential PET-MAD, first guess at the structure, which DFT may not use (10 atoms): 14 s on 4 vCPUs (AMD EPYC).", "r²SCAN single point, 3 runs (10 atoms): from 6 s (60 k-points, spin-polarised) to 7 s (40 k-points) on 4 vCPUs, summing to 19 s.", "r²SCAN relaxation (10 atoms, 60 k-points, 6 steps): 16 s on 4 vCPUs (Intel Xeon).", "r²SCAN single point with band energies (10 atoms, 60 k-points, bands at 118 k-points): 3 s on 16 vCPUs (AMD EPYC).", "r²SCAN single point with band energies, 2 runs (10 atoms, 60 k-points): 4 s (bands at 17 k-points) and 17 s (bands at 66 k-points) on 4 vCPUs.", "r²SCAN+SOC single point with band energies (10 atoms, 40 k-points, bands at 10 k-points): 8 s on 16 vCPUs (Intel Xeon).", "Together these used 7.6 vCPU-minutes."]}}